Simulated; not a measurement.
{"film": "amorphous In–Ga–Zn oxide (In:Ga:Zn = 3:2:1)", "defect": "an oxygen vacancy", "method": "Plane-wave PAW DFT in VASP 6.6.1, with the potentials In_d, Ga_d_GW, Zn, O and H, at 450 eV, in a periodic amorphous cell of about 72 metal atoms, made self-consistent at the one k-point (¼, ¼, ¼). Each run begins with a rough one in PBEsol, which in a charged cell gives a BRMIX warning, as it starts from neutral atoms. Every run is a single point at a structure that r²SCAN relaxed in our DFT code, in a cell that a learned potential had quenched. A defect's structure is a minimum from a search about one site. It needn't be the lowest there, nor its charge the stable one. The cell has one defect for about 100 O, and a uniform background cancels any charge. Its O are matched to the perfect film's by the least movement, which also names any vacant site, and a distance from the defect is from the nearest of that site and its H. r²SCAN and LAK are meta-GGAs, and HSE06 is a screened hybrid. A quadrupole coupling, as NMR sees it, is C_Q = eQV_zz/h, where V_zz is the largest principal value in size of the electric field gradient at the nucleus, with the atoms at rest and no spin. η is that tensor's asymmetry, from 0 to 1, and near 1 the sign of C_Q means little. Q is 2.85783 for ²H, −25.58 for ¹⁷O, 772 for ¹¹⁵In, 107 for ⁷¹Ga and 122 for ⁶⁷Zn, in mb (Pyykkö, Mol. Phys. 116, 1328, 2018), the last good to 8%. The cores are frozen, so their polarisation is left out. The atoms described are any H, any hydroxyl's O, the nearest metal to any H on metal and, where electrons are trapped, the nearby metal or pair of metals whose spheres gain most s electrons in r²SCAN. Beside an H, those must also match the metals that hold the electrons in our DFT code. If that leaves no O or no metal, the most changed one is added, which is that within 4 Å whose 1s level the defect moves most, up or down. In, Ga and Zn count as bonded to O within 2.65, 2.35 and 2.5 Å, and to H within 2.45, 2.2 and 2.25, and H to O within 1.3.", "film's_making": "The film is modelled by 8 cubic, periodic and stoichiometric cells of 174 atoms, with no surface and no hydrogen of their own. A learned potential cooled each from a melt, at 10 K/ps from 1,900 to 700 K, at no pressure. r²SCAN relaxed the cells to zero pressure, though a cube keeps a shear stress of about 1 GPa, and aged them: it put a vacancy (neutral, and +2) or a proton at each O, or a hydride beside each metal atom, relaxed, undid that and relaxed again, and kept any form that was over 0.04 eV lower with no O–O or metal–metal bond. A wider search can still find lower ones. A sputtered or ALD film isn't made so, and its structure may differ.", "known_errors": "Against PySCF's r²SCAN with all electrons in 11 small molecules, the gradients at In, Ga and Zn were on average 10 to 12% too small with the usual potentials, and 2 to 4% with semicore ones, which free the next s and p shells. With either they were about 4% too small at O, and 3% too large at H. In four cells of amorphous InGaZnO₄, semicore potentials raised In's by 10%, Ga's by 9% and Zn's by 4%. No value here is corrected for that. In five defects' cells with the usual potentials, a cutoff of 600 eV or four k-points moved an element's in r²SCAN by under 1% on average. No larger cell was tried, and no second code has repeated a film.", "lab_check": "Against seven measured couplings of Zn, Ga and O in crystalline oxides and hydroxides, r²SCAN's median miss was 20%, which misses our bar of 15%, LAK's 20% and HSE06's 18%. r²SCAN's were 20 to 26% too small at three Ga, 43% at the one Zn, and up to 17% too large at three O. With semicore potentials, which we tried afterwards, its median miss was 18%. We found none at In or H, or in a film.", "series": "Quadrupole couplings: oxygen vacancies in amorphous In–Ga–Zn oxide (In:Ga:Zn = 3:2:1)", "cell": {"name": "cell 4, site 122", "atoms_with_no_defect": "In36 Ga24 Zn12 O102", "side_Å": 13.03, "film's_density_g/cm³": 6.15}, "charge": "0", "metals_about_the_vacant_site_in_the_perfect_film": "In3Ga", "atoms_within_4_Å_of_the_defect_or_described_below,_by_their_numbers_in_this_cell,_xyz_in_Å": "the vacant site: 0.00 0.00 0.00; In 35: -0.29 1.06 -1.55; In 12: -1.40 -1.53 -0.53; In 19: -1.52 1.05 1.46; Ga 46: 2.00 -1.29 -0.13; O 139: 0.79 -1.99 -1.36; O 149: 1.43 -1.47 1.58; O 171: -2.20 -0.06 -2.02; O 99: -2.00 2.20 -0.32; O 145: -2.99 -0.31 0.41; O 131: 3.02 0.19 -0.43; O 147: 1.14 2.66 -1.04; O 80: -0.68 0.01 3.04; O 88: -1.01 -2.79 1.05; O 91: -0.21 2.49 2.03; O 126: 2.21 1.01 2.44; O 135: 1.47 0.55 -3.29; Ga 58: -3.42 1.08 -0.92; In 14: 2.80 1.62 -1.86; Ga 47: 2.48 -0.78 2.95; In 1: 0.90 3.77 0.96", "about_this_form": ["In r²SCAN this form's highest filled level lies over the conduction edge or within 0.3 eV of it, so in a larger cell the band may take its electrons."], "nuclei": [{"nucleus": "¹⁷O of atom 126", "is": "the most changed O within 4 Å", "neighbours_(and_how_many_O_each_metal_has)": "Ga at 1.81 Å (4 O), Ga at 1.88 Å (5 O), In at 2.10 Å (6 O)", "from_the_defect_Å": 3.44, "in_the_perfect_film": "Ga at 1.82 Å (4 O), Ga at 1.83 Å (4 O), In at 2.11 Å (6 O)", "moved_from_there_Å": 0.14, "in_the_perfect_film_in_r²SCAN": {"C_Q_MHz": 3.63, "η": 0.85}, "C_Q_MHz": {"r²SCAN": 3.85, "LAK": 3.56, "HSE06": 4.06}, "η": {"r²SCAN": 0.89, "LAK": 0.94, "HSE06": 0.86}}, {"nucleus": "¹¹⁵In of atom 35", "is": "a metal with a share of the trapped electrons", "neighbours": "O at 2.10, 2.20, 2.27, 2.40 and 2.53 Å; nearest metal In at 3.00 Å", "from_the_defect_Å": 1.9, "in_the_perfect_film": "O at 2.09, 2.12, 2.13, 2.16, 2.32 and 2.36 Å; nearest metal In at 3.12 Å", "moved_from_there_Å": 0.21, "s_electrons_gained_in_r²SCAN": 0.14, "in_the_perfect_film_in_r²SCAN": {"C_Q_MHz": 318, "η": 0.48}, "C_Q_MHz": {"r²SCAN": 325, "LAK": 332, "HSE06": 345}, "η": {"r²SCAN": 0.87, "LAK": 0.93, "HSE06": 0.91}}], "other_atoms_within_4_Å": {"columns": "the atom (and its neighbours), its distance from the defect in Å, C_Q in MHz in the perfect film in r²SCAN, the same here in r²SCAN, LAK and HSE06, and η here in r²SCAN", "rows": ["In 12 (5 O, was 6 O) 2.14 234 225 220 234 0.87", "In 19 (5 O, was 6 O) 2.36 106 232 225 244 0.36", "Ga 46 (4 O, was 5 O) 2.39 16.3 20.7 20.9 21.7 0.47", "O 139 (In2Ga2) 2.54 -3.24 -3.38 -3.25 -3.53 0.85", "O 149 (InGa2) 2.59 6.41 4.95 4.67 5.15 0.79", "O 171 (In3Ga) 2.99 2.62 2.82 2.79 2.76 0.33", "O 99 (In3Ga) 2.99 -1.99 -2.08 -1.96 -2.21 0.78", "O 145 (In3Ga) 3.03 1.51 -2.01 -1.86 -2.01 0.54", "O 131 (In2Ga) 3.05 5.21 5.06 4.66 5.33 0.44", "O 147 (In4) 3.08 -1.68 -1.76 -1.64 -1.94 0.37", "O 80 (In2Ga) 3.12 5.32 5.18 4.82 5.36 0.21", "O 88 (In2Ga) 3.15 5.04 4.99 4.57 5.19 0.60", "O 91 (In3) 3.22 4.44 4.44 4.08 4.74 0.54", "O 135 (In3Ga) 3.65 4.57 5.42 5.19 5.62 0.39", "Ga 58 (5 O) 3.70 -25.8 -22.6 -22.7 -23.3 0.37", "In 14 (5 O) 3.74 209 -182 -181 -191 0.99", "Ga 47 (5 O, was 4 O) 3.93 12.7 -8.0 -7.9 -8.2 0.35", "In 1 (5 O) 3.99 87 71 70 75 0.88"]}, "run_times": ["r²SCAN ground state, with core levels and field gradients, in VASP, 2 runs (173 to 174 atoms): 548 to 935 s each on 16 vCPUs (AMD EPYC).", "LAK ground state, with core levels and field gradients, in VASP (173 atoms): 1,145 s on 16 vCPUs (AMD EPYC).", "HSE06 ground state, with core levels and field gradients, in VASP (173 atoms): 3,404 s on 16 vCPUs (Intel Xeon)."]}